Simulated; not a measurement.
{"formula": "Zr2RhAl3", "space_group": "R-3m", "property": "optical response and colour of a metal", "method": {"name": "r²SCAN", "program": "dft", "known_error": "In our tests on 21 metals, its reflectance near 633 nm missed the measured one by 4 percentage points in the median, but by 19 to 28 in copper, TiN and AuAl₂, and in an earlier test by 38 in VN."}, "notes": ["The spectrum is that of independent particles, without local fields or spin–orbit coupling. The free electrons' damping isn't calculated, but taken as 0.1 eV. The transitions between bands are smeared by 0.1 eV, and their lifetimes, which would smooth peaks and dips, are left out.", "A reflectance is a flat surface's at normal incidence, and the colour is that of its mirror reflection in daylight. They and ε are means over polarisations. The film is free-standing and has that mean ε, and the sunlight is AM1.5G. The sphere is far smaller than the wavelength, and a value for a range is a mean over photon energy.", "The lowest plasmon is taken as the first energy at which ε₁ rises through zero with an ε₂ under 2, or under 5 if that zero is sharp. The strongest peak of energy loss can lie far higher. Over 8 eV ε₁ often grazes zero, so the plasmon can be many eV wide, and another zero could have counted. Its energy hasn't been tested against measurement."], "structure": {"cell": {"a": 5.302, "c": 12.621}, "sites": [["Zr", "6c", 0, 0, 0.372], ["Rh", "3a", 0, 0, 0], ["Al", "9d", 0.5, 0, 0.5]], "relaxed_in": "r²SCAN", "starting_structure": "a calculated one, made by putting other elements into a structure from the Materials Project or the Crystallography Open Database and relaxing it with the learned potential PET-OMat"}, "values": {"unscreened_plasma_energy_of_free_electrons_eV": 3.59, "least_unscreened_plasma_energy_over_polarisations_eV": 3.2, "polarisation_of_plasmon_and_onset": "along c", "lowest_plasmon_eV": 17.65, "interband_onset_eV": null, "reflectance_percent": {"450 nm": 48, "550 nm": 53, "633 nm": 60, "650 nm": 61}, "permittivity_at_633_nm": {"ε1": -6.1, "ε2": 19}, "interband_ε2": {"0.5 eV": 71, "0.75 eV": 49, "1 eV": 42, "1.25 eV": 27, "1.5 eV": 29, "2 eV": 18, "3 eV": 9.6, "5 eV": 9.4}, "plasmonic_quality_−ε1/ε2_at_633_nm": 0.32, "colour_CIELAB": {"L*": 79, "a*": 2, "b*": 7, "C*": 7}, "sunlight_absorbed_by_an_opaque_piece_percent": 41, "daylight_through_a_10_nm_film_percent": 28, "width_of_hyperbolic_range_eV": 0.0, "absorption_of_a_small_sphere_in_water_um2_per_um3": {"400 to 700 nm": 19, "700 to 1350 nm": 4.8}, "mean_interband_ε2_from_800_to_2500_nm": 41}, "ground_state": {"method": "r²SCAN", "program": "dft", "energy_above_hull_meV_per_atom": 8, "magnetic_order": "none"}, "notes_on_the_results": {"notes": ["The free electrons' plasma energy is 3.59 eV (3.2 across c and 4.3 along c). The plasmon is given for light polarised along c, where the crystal conducts best. That polarisation's ε₁ first rises through zero at 0.71 eV, but with an ε₂ of 45 that is too damped to count as a plasmon. The lowest zero that is sharp, or has little loss, is the plasmon at 17.65 eV.", "For light polarised along c, the ε₂ of the transitions between bands is already over 1 at 0.3 eV, the lowest energy that is looked at, so no onset is given. A clear window, in which it stays under 1 just above the plasmon, is looked for only where the plasmon lies under 5 eV.", "At 633 nm, depending on the polarisation, it reflects 59% across c and 62% along c, a contrast of 2 points by the unrounded values.", "The absorption of a small sphere of it in water has no strong, clear peak between 0.5 and 5 eV, but rises to 48 μm² per μm³ by 5 eV. The sphere's plasmon needs ε₁ near −3.5 and a small ε₂.", "From 2.85 eV to 3.73 eV, ε₁ is negative for one polarisation and positive for another, and that is the widest of several such stretches. But to count as hyperbolic it has to be larger in size than ε₂ in both, and no such range is 0.05 eV wide. Within that stretch it comes nearest at 3.05 eV, where ε is 1.8 + 9.3i across c and −2.1 + 10i along c.", "The remaining notes are on the crystal's structure and ground state.", "The crystal lies 8 meV per atom above another structure of this formula, one from Alexandria in space group P6_3/mmc."]}, "run_times": {"this_property": ["r²SCAN single point with independent-particle optics (6 atoms, 676 k-points, 46 empty bands): 14 min on 4 vCPUs (AMD EPYC)."]}}